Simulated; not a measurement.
{"series": "on α-cristobalite SiO₂(101) with 4.9 single silanols per nm²: first AlMe₃ monomer binds at O–H and loses Me as CH₄; and in this step HY replaces the grafted group's Me with Y, releasing CH₄", "what_changes": "the molecule HY", "about": "These values are gathered from the members' own records, and the series may have further members that aren't given here. A pair of members is compared in the methods that have both. The methods disagree on it if two put it in opposite orders, each by more than any stated margin, and it's otherwise too close to tell if one is within that margin. Signs are counted likewise. A percentage is null where the mean size is within the margin. Agreement between methods doesn't show that they're right.", "quantities": [{"quantity": "the barrier from the lowest earlier minimum on the surface to the saddle, in eV", "methods_and_checks": ["Plane-wave PAW DFT on slabs in VASP 6.6.1, with no zero-point terms. A learned potential proposed the structures, r²SCAN+rVV10 converged them, and any other method is a single point on those. This sort of step missed our check against measurements. Against 4 measured apparent activation energies, of silanes with silica's OH and of water with Al–CH₃, with zero-point terms added, r²SCAN+rVV10 was off by 0.27 eV on average (31% of their mean size), and too low in 2. On the same structures the error was 0.26 eV (30%) in HSE06-D3(BJ), 0.28 eV (33%) in rev-vdW-DF2, 0.48 eV (56%) in RPBE. Of 5 differences over 0.3 eV between those cases, r²SCAN+rVV10 had the right sign in 3, and was off by 0.45 eV (55%) on average. One reference was measured in supercritical CO₂, and one is our slope through two measured rates. No barrier of a metal precursor, or on a nitride, was checked. As a rough test of energies, one molecule's ligand exchanges in r²SCAN+rVV10 released this share of a whole cycle's measured heat, which includes the film's condensation: 72% for Al₂O₃. These checks, and any counts of repeated searches, are from calculations in our DFT code, another code. On our DFT code's structures for 81 cases, VASP's barriers and energies differed from that code's by a mean 0.016 eV in r²SCAN+rVV10 (1.4% of their mean size), by 0.009 eV or less in HSE06-D3(BJ) and RPBE (under 1%), and by 0.031 eV in rev-vdW-DF2 (3%). In the 38 quickest of 64 cases that were repeated whole, r²SCAN+rVV10's values differed by a median 0.013 eV (1%). But three of those searches ended with another path or site, and had values up to fourfold, or 1.5 eV, apart. RPBE has no dispersion term, so can put a state that dispersion binds, as it does a large adsorbed molecule, far too high. The methods' agreement is therefore also counted without it. A value “on a cluster” is a hybrid's on the slab, corrected to the named method on a cluster that is cut from it, and so isn't independent of that hybrid's."], "members": [{"member": "AcOH", "r²SCAN+rVV10": 0.34, "HSE06-D3(BJ)": 0.38, "rev-vdW-DF2": 0.33, "RPBE": 0.38, "ωB97M-V on a cluster": 0.48}, {"member": "HCOOH", "r²SCAN+rVV10": 0.38, "CCSD(T) on a cluster": 0.55, "HSE06-D3(BJ)": 0.43, "rev-vdW-DF2": 0.36, "RPBE": 0.27, "ωB97M-V on a cluster": 0.52}, {"member": "H₂", "note": "Its own record lists a doubt.", "r²SCAN+rVV10": 1.65, "CCSD(T) on a cluster": 1.95, "HSE06-D3(BJ)": 1.69, "rev-vdW-DF2": 1.69, "RPBE": 1.58, "ωB97M-V on a cluster": 1.88}, {"member": "H₂O₂", "note": "Its own record lists a doubt.", "r²SCAN+rVV10": 0.76, "CCSD(T) on a cluster": 1.06, "HSE06-D3(BJ)": 0.86, "rev-vdW-DF2": 0.71, "RPBE": 0.77, "ωB97M-V on a cluster": 1.01}, {"member": "MeNH₂", "note": "Its own record lists a doubt.", "r²SCAN+rVV10": 0.85, "HSE06-D3(BJ)": 0.99, "rev-vdW-DF2": 0.84, "RPBE": 1.06, "ωB97M-V on a cluster": 1.08}, {"member": "MeOH", "r²SCAN+rVV10": 0.83, "CCSD(T) on a cluster": 1.05, "HSE06-D3(BJ)": 0.92, "rev-vdW-DF2": 0.81, "RPBE": 0.75, "ωB97M-V on a cluster": 1.01}, {"member": "Me₂NNH₂", "note": "Its own record lists a doubt.", "r²SCAN+rVV10": 0.77, "HSE06-D3(BJ)": 0.85, "rev-vdW-DF2": 0.72, "RPBE": 0.93, "ωB97M-V on a cluster": 0.99}, {"member": "glycol", "r²SCAN+rVV10": 0.68, "HSE06-D3(BJ)": 0.8, "rev-vdW-DF2": 0.7, "RPBE": 0.96, "ωB97M-V on a cluster": 0.9}, {"member": "iPrOH", "r²SCAN+rVV10": 0.84, "HSE06-D3(BJ)": 0.94, "rev-vdW-DF2": 0.82, "RPBE": 0.76, "ωB97M-V on a cluster": 1.04}, {"member": "tBuOH", "r²SCAN+rVV10": 0.8, "CCSD(T) on a cluster": 1.03, "HSE06-D3(BJ)": 0.9, "rev-vdW-DF2": 0.77, "RPBE": 0.81, "ωB97M-V on a cluster": 1.0}], "agreement": {"margin": 0.03, "all methods but RPBE and ωB97M-V on a cluster and CCSD(T) on a cluster": {"on_each_member's_sign": {"agree": 10, "disagree": 0}, "on_each_pair's_order": {"agree": 36, "disagree": 0, "too_close_to_tell": 9}}, "all methods": {"on_each_member's_sign": {"agree": 10, "disagree": 0}, "on_each_pair's_order": {"agree": 27, "disagree": 10, "too_close_to_tell": 8}}, "HSE06-D3(BJ) against r²SCAN+rVV10": {"on_each_member's_sign": {"agree": 10, "disagree": 0}, "on_each_pair's_order": {"agree": 39, "disagree": 0, "too_close_to_tell": 6}, "mean_difference": 0.086, "mean_absolute_difference_as_percent_of_the_mean_size": 10.9, "mean_absolute_difference_in_changes_between_members_as_percent_of_their_mean_size": 11.0}, "rev-vdW-DF2 against r²SCAN+rVV10": {"on_each_member's_sign": {"agree": 10, "disagree": 0}, "on_each_pair's_order": {"agree": 36, "disagree": 0, "too_close_to_tell": 9}, "mean_difference": -0.015, "mean_absolute_difference_as_percent_of_the_mean_size": 3.4, "mean_absolute_difference_in_changes_between_members_as_percent_of_their_mean_size": 8.9}, "RPBE against r²SCAN+rVV10": {"on_each_member's_sign": {"agree": 10, "disagree": 0}, "on_each_pair's_order": {"agree": 28, "disagree": 8, "too_close_to_tell": 9}, "mean_difference": 0.037, "mean_absolute_difference_as_percent_of_the_mean_size": 13.3, "mean_absolute_difference_in_changes_between_members_as_percent_of_their_mean_size": 43.9}, "ωB97M-V on a cluster against r²SCAN+rVV10": {"on_each_member's_sign": {"agree": 10, "disagree": 0}, "on_each_pair's_order": {"agree": 35, "disagree": 0, "too_close_to_tell": 10}, "mean_difference": 0.201, "mean_absolute_difference_as_percent_of_the_mean_size": 25.4, "mean_absolute_difference_in_changes_between_members_as_percent_of_their_mean_size": 12.1}, "CCSD(T) on a cluster against r²SCAN+rVV10": {"on_each_member's_sign": {"agree": 5, "disagree": 0}, "on_each_pair's_order": {"agree": 7, "disagree": 0, "too_close_to_tell": 3}, "mean_difference": 0.244, "mean_absolute_difference_as_percent_of_the_mean_size": 27.6, "mean_absolute_difference_in_changes_between_members_as_percent_of_their_mean_size": 13.0}}}, {"quantity": "the largest rise on the whole way from the reactants to the products, any desorption included, in eV", "methods_and_checks": ["Plane-wave PAW DFT on slabs in VASP 6.6.1, with no zero-point terms. A learned potential proposed the structures, r²SCAN+rVV10 converged them, and any other method is a single point on those. This sort of step missed our check against measurements. Against 4 measured apparent activation energies, of silanes with silica's OH and of water with Al–CH₃, with zero-point terms added, r²SCAN+rVV10 was off by 0.27 eV on average (31% of their mean size), and too low in 2. On the same structures the error was 0.26 eV (30%) in HSE06-D3(BJ), 0.28 eV (33%) in rev-vdW-DF2, 0.48 eV (56%) in RPBE. Of 5 differences over 0.3 eV between those cases, r²SCAN+rVV10 had the right sign in 3, and was off by 0.45 eV (55%) on average. One reference was measured in supercritical CO₂, and one is our slope through two measured rates. No barrier of a metal precursor, or on a nitride, was checked. As a rough test of energies, one molecule's ligand exchanges in r²SCAN+rVV10 released this share of a whole cycle's measured heat, which includes the film's condensation: 72% for Al₂O₃. These checks, and any counts of repeated searches, are from calculations in our DFT code, another code. On our DFT code's structures for 81 cases, VASP's barriers and energies differed from that code's by a mean 0.016 eV in r²SCAN+rVV10 (1.4% of their mean size), by 0.009 eV or less in HSE06-D3(BJ) and RPBE (under 1%), and by 0.031 eV in rev-vdW-DF2 (3%). In the 38 quickest of 64 cases that were repeated whole, r²SCAN+rVV10's values differed by a median 0.013 eV (1%). But three of those searches ended with another path or site, and had values up to fourfold, or 1.5 eV, apart. RPBE has no dispersion term, so can put a state that dispersion binds, as it does a large adsorbed molecule, far too high. The methods' agreement is therefore also counted without it. A value “on a cluster” is a hybrid's on the slab, corrected to the named method on a cluster that is cut from it, and so isn't independent of that hybrid's."], "members": [{"member": "AcOH", "r²SCAN+rVV10": 0.34, "HSE06-D3(BJ)": 0.38, "rev-vdW-DF2": 0.33, "RPBE": 0.38, "ωB97M-V on a cluster": 0.48}, {"member": "HCOOH", "r²SCAN+rVV10": 0.38, "CCSD(T) on a cluster": 0.55, "HSE06-D3(BJ)": 0.43, "rev-vdW-DF2": 0.36, "RPBE": 0.27, "ωB97M-V on a cluster": 0.52}, {"member": "H₂", "note": "Its own record lists a doubt.", "r²SCAN+rVV10": 1.65, "CCSD(T) on a cluster": 1.95, "HSE06-D3(BJ)": 1.69, "rev-vdW-DF2": 1.69, "RPBE": 1.62, "ωB97M-V on a cluster": 1.88}, {"member": "H₂O₂", "note": "Its own record lists a doubt.", "r²SCAN+rVV10": 0.76, "CCSD(T) on a cluster": 1.06, "HSE06-D3(BJ)": 0.86, "rev-vdW-DF2": 0.71, "RPBE": 0.77, "ωB97M-V on a cluster": 1.01}, {"member": "MeNH₂", "note": "Its own record lists a doubt.", "r²SCAN+rVV10": 0.85, "HSE06-D3(BJ)": 0.99, "rev-vdW-DF2": 0.84, "RPBE": 1.06, "ωB97M-V on a cluster": 1.08}, {"member": "MeOH", "r²SCAN+rVV10": 0.83, "CCSD(T) on a cluster": 1.05, "HSE06-D3(BJ)": 0.92, "rev-vdW-DF2": 0.81, "RPBE": 0.75, "ωB97M-V on a cluster": 1.01}, {"member": "Me₂NNH₂", "note": "Its own record lists a doubt.", "r²SCAN+rVV10": 0.77, "HSE06-D3(BJ)": 0.85, "rev-vdW-DF2": 0.72, "RPBE": 0.93, "ωB97M-V on a cluster": 0.99}, {"member": "glycol", "r²SCAN+rVV10": 0.68, "HSE06-D3(BJ)": 0.8, "rev-vdW-DF2": 0.7, "RPBE": 0.96, "ωB97M-V on a cluster": 0.9}, {"member": "iPrOH", "r²SCAN+rVV10": 0.84, "HSE06-D3(BJ)": 0.94, "rev-vdW-DF2": 0.82, "RPBE": 0.76, "ωB97M-V on a cluster": 1.04}, {"member": "tBuOH", "r²SCAN+rVV10": 0.8, "CCSD(T) on a cluster": 1.03, "HSE06-D3(BJ)": 0.9, "rev-vdW-DF2": 0.77, "RPBE": 0.81, "ωB97M-V on a cluster": 1.0}], "agreement": {"margin": 0.03, "all methods but RPBE and ωB97M-V on a cluster and CCSD(T) on a cluster": {"on_each_member's_sign": {"agree": 10, "disagree": 0}, "on_each_pair's_order": {"agree": 36, "disagree": 0, "too_close_to_tell": 9}}, "all methods": {"on_each_member's_sign": {"agree": 10, "disagree": 0}, "on_each_pair's_order": {"agree": 27, "disagree": 10, "too_close_to_tell": 8}}, "HSE06-D3(BJ) against r²SCAN+rVV10": {"on_each_member's_sign": {"agree": 10, "disagree": 0}, "on_each_pair's_order": {"agree": 39, "disagree": 0, "too_close_to_tell": 6}, "mean_difference": 0.086, "mean_absolute_difference_as_percent_of_the_mean_size": 10.9, "mean_absolute_difference_in_changes_between_members_as_percent_of_their_mean_size": 11.0}, "rev-vdW-DF2 against r²SCAN+rVV10": {"on_each_member's_sign": {"agree": 10, "disagree": 0}, "on_each_pair's_order": {"agree": 36, "disagree": 0, "too_close_to_tell": 9}, "mean_difference": -0.015, "mean_absolute_difference_as_percent_of_the_mean_size": 3.4, "mean_absolute_difference_in_changes_between_members_as_percent_of_their_mean_size": 8.9}, "RPBE against r²SCAN+rVV10": {"on_each_member's_sign": {"agree": 10, "disagree": 0}, "on_each_pair's_order": {"agree": 28, "disagree": 8, "too_close_to_tell": 9}, "mean_difference": 0.041, "mean_absolute_difference_as_percent_of_the_mean_size": 12.8, "mean_absolute_difference_in_changes_between_members_as_percent_of_their_mean_size": 43.1}, "ωB97M-V on a cluster against r²SCAN+rVV10": {"on_each_member's_sign": {"agree": 10, "disagree": 0}, "on_each_pair's_order": {"agree": 35, "disagree": 0, "too_close_to_tell": 10}, "mean_difference": 0.201, "mean_absolute_difference_as_percent_of_the_mean_size": 25.4, "mean_absolute_difference_in_changes_between_members_as_percent_of_their_mean_size": 12.1}, "CCSD(T) on a cluster against r²SCAN+rVV10": {"on_each_member's_sign": {"agree": 5, "disagree": 0}, "on_each_pair's_order": {"agree": 7, "disagree": 0, "too_close_to_tell": 3}, "mean_difference": 0.244, "mean_absolute_difference_as_percent_of_the_mean_size": 27.6, "mean_absolute_difference_in_changes_between_members_as_percent_of_their_mean_size": 13.0}}}, {"quantity": "the saddle's energy from the gas, in eV", "methods_and_checks": ["Plane-wave PAW DFT on slabs in VASP 6.6.1, with no zero-point terms. A learned potential proposed the structures, r²SCAN+rVV10 converged them, and any other method is a single point on those. This sort of step missed our check against measurements. Against 4 measured apparent activation energies, of silanes with silica's OH and of water with Al–CH₃, with zero-point terms added, r²SCAN+rVV10 was off by 0.27 eV on average (31% of their mean size), and too low in 2. On the same structures the error was 0.26 eV (30%) in HSE06-D3(BJ), 0.28 eV (33%) in rev-vdW-DF2, 0.48 eV (56%) in RPBE. Of 5 differences over 0.3 eV between those cases, r²SCAN+rVV10 had the right sign in 3, and was off by 0.45 eV (55%) on average. One reference was measured in supercritical CO₂, and one is our slope through two measured rates. No barrier of a metal precursor, or on a nitride, was checked. As a rough test of energies, one molecule's ligand exchanges in r²SCAN+rVV10 released this share of a whole cycle's measured heat, which includes the film's condensation: 72% for Al₂O₃. These checks, and any counts of repeated searches, are from calculations in our DFT code, another code. On our DFT code's structures for 81 cases, VASP's barriers and energies differed from that code's by a mean 0.016 eV in r²SCAN+rVV10 (1.4% of their mean size), by 0.009 eV or less in HSE06-D3(BJ) and RPBE (under 1%), and by 0.031 eV in rev-vdW-DF2 (3%). In the 38 quickest of 64 cases that were repeated whole, r²SCAN+rVV10's values differed by a median 0.013 eV (1%). But three of those searches ended with another path or site, and had values up to fourfold, or 1.5 eV, apart. RPBE has no dispersion term, so can put a state that dispersion binds, as it does a large adsorbed molecule, far too high. The methods' agreement is therefore also counted without it. A value “on a cluster” is a hybrid's on the slab, corrected to the named method on a cluster that is cut from it, and so isn't independent of that hybrid's."], "members": [{"member": "AcOH", "r²SCAN+rVV10": -0.68, "HSE06-D3(BJ)": -0.62, "rev-vdW-DF2": -0.59, "RPBE": -0.03, "ωB97M-V on a cluster": -0.49}, {"member": "HCOOH", "r²SCAN+rVV10": -0.52, "CCSD(T) on a cluster": -0.27, "HSE06-D3(BJ)": -0.42, "rev-vdW-DF2": -0.45, "RPBE": -0.03, "ωB97M-V on a cluster": -0.29}, {"member": "H₂", "note": "Its own record lists a doubt.", "r²SCAN+rVV10": 1.6, "CCSD(T) on a cluster": 1.9, "HSE06-D3(BJ)": 1.62, "rev-vdW-DF2": 1.61, "RPBE": 1.62, "ωB97M-V on a cluster": 1.82}, {"member": "H₂O₂", "note": "Its own record lists a doubt.", "r²SCAN+rVV10": -0.14, "CCSD(T) on a cluster": 0.28, "HSE06-D3(BJ)": 0.07, "rev-vdW-DF2": -0.1, "RPBE": 0.44, "ωB97M-V on a cluster": 0.25}, {"member": "MeNH₂", "note": "Its own record lists a doubt.", "r²SCAN+rVV10": -0.3, "HSE06-D3(BJ)": -0.2, "rev-vdW-DF2": -0.29, "RPBE": 0.22, "ωB97M-V on a cluster": -0.06}, {"member": "MeOH", "r²SCAN+rVV10": -0.21, "CCSD(T) on a cluster": 0.11, "HSE06-D3(BJ)": -0.06, "rev-vdW-DF2": -0.17, "RPBE": 0.33, "ωB97M-V on a cluster": 0.08}, {"member": "Me₂NNH₂", "note": "Its own record lists a doubt.", "r²SCAN+rVV10": -0.43, "HSE06-D3(BJ)": -0.36, "rev-vdW-DF2": -0.42, "RPBE": 0.4, "ωB97M-V on a cluster": -0.15}, {"member": "glycol", "r²SCAN+rVV10": -0.62, "HSE06-D3(BJ)": -0.44, "rev-vdW-DF2": -0.54, "RPBE": 0.3, "ωB97M-V on a cluster": -0.31}, {"member": "iPrOH", "r²SCAN+rVV10": -0.3, "HSE06-D3(BJ)": -0.16, "rev-vdW-DF2": -0.25, "RPBE": 0.44, "ωB97M-V on a cluster": -0.02}, {"member": "tBuOH", "r²SCAN+rVV10": -0.38, "CCSD(T) on a cluster": -0.07, "HSE06-D3(BJ)": -0.25, "rev-vdW-DF2": -0.35, "RPBE": 0.51, "ωB97M-V on a cluster": -0.11}], "agreement": {"margin": 0.03, "all methods but RPBE and ωB97M-V on a cluster and CCSD(T) on a cluster": {"on_each_member's_sign": {"agree": 9, "disagree": 1}, "on_each_pair's_order": {"agree": 42, "disagree": 0, "too_close_to_tell": 3}}, "all methods": {"on_each_member's_sign": {"agree": 1, "disagree": 7, "too_close_to_tell": 2}, "on_each_pair's_order": {"agree": 31, "disagree": 9, "too_close_to_tell": 5}}, "HSE06-D3(BJ) against r²SCAN+rVV10": {"on_each_member's_sign": {"agree": 9, "disagree": 1}, "on_each_pair's_order": {"agree": 43, "disagree": 0, "too_close_to_tell": 2}, "mean_difference": 0.116, "mean_absolute_difference_as_percent_of_the_mean_size": 22.4, "mean_absolute_difference_in_changes_between_members_as_percent_of_their_mean_size": 12.0}, "rev-vdW-DF2 against r²SCAN+rVV10": {"on_each_member's_sign": {"agree": 10, "disagree": 0}, "on_each_pair's_order": {"agree": 43, "disagree": 0, "too_close_to_tell": 2}, "mean_difference": 0.043, "mean_absolute_difference_as_percent_of_the_mean_size": 8.3, "mean_absolute_difference_in_changes_between_members_as_percent_of_their_mean_size": 6.1}, "RPBE against r²SCAN+rVV10": {"on_each_member's_sign": {"agree": 1, "disagree": 7, "too_close_to_tell": 2}, "on_each_pair's_order": {"agree": 32, "disagree": 9, "too_close_to_tell": 4}, "mean_difference": 0.618, "mean_absolute_difference_as_percent_of_the_mean_size": 119.3, "mean_absolute_difference_in_changes_between_members_as_percent_of_their_mean_size": 50.7}, "ωB97M-V on a cluster against r²SCAN+rVV10": {"on_each_member's_sign": {"agree": 7, "disagree": 2, "too_close_to_tell": 1}, "on_each_pair's_order": {"agree": 43, "disagree": 0, "too_close_to_tell": 2}, "mean_difference": 0.27, "mean_absolute_difference_as_percent_of_the_mean_size": 52.1, "mean_absolute_difference_in_changes_between_members_as_percent_of_their_mean_size": 11.0}, "CCSD(T) on a cluster against r²SCAN+rVV10": {"on_each_member's_sign": {"agree": 3, "disagree": 2}, "on_each_pair's_order": {"agree": 10, "disagree": 0}, "mean_difference": 0.32, "mean_absolute_difference_as_percent_of_the_mean_size": 56.1, "mean_absolute_difference_in_changes_between_members_as_percent_of_their_mean_size": 8.0}}}, {"quantity": "the adsorption energy, in eV", "methods_and_checks": ["Plane-wave PAW DFT on slabs in VASP 6.6.1, with no zero-point terms. A learned potential proposed the structures, r²SCAN+rVV10 converged them, and any other method is a single point on those. This sort of step missed our check against measurements. Against 4 measured apparent activation energies, of silanes with silica's OH and of water with Al–CH₃, with zero-point terms added, r²SCAN+rVV10 was off by 0.27 eV on average (31% of their mean size), and too low in 2. On the same structures the error was 0.26 eV (30%) in HSE06-D3(BJ), 0.28 eV (33%) in rev-vdW-DF2, 0.48 eV (56%) in RPBE. Of 5 differences over 0.3 eV between those cases, r²SCAN+rVV10 had the right sign in 3, and was off by 0.45 eV (55%) on average. One reference was measured in supercritical CO₂, and one is our slope through two measured rates. No barrier of a metal precursor, or on a nitride, was checked. As a rough test of energies, one molecule's ligand exchanges in r²SCAN+rVV10 released this share of a whole cycle's measured heat, which includes the film's condensation: 72% for Al₂O₃. These checks, and any counts of repeated searches, are from calculations in our DFT code, another code. On our DFT code's structures for 81 cases, VASP's barriers and energies differed from that code's by a mean 0.016 eV in r²SCAN+rVV10 (1.4% of their mean size), by 0.009 eV or less in HSE06-D3(BJ) and RPBE (under 1%), and by 0.031 eV in rev-vdW-DF2 (3%). In the 38 quickest of 64 cases that were repeated whole, r²SCAN+rVV10's values differed by a median 0.013 eV (1%). But three of those searches ended with another path or site, and had values up to fourfold, or 1.5 eV, apart. RPBE has no dispersion term, so can put a state that dispersion binds, as it does a large adsorbed molecule, far too high. The methods' agreement is therefore also counted without it. A value “on a cluster” is a hybrid's on the slab, corrected to the named method on a cluster that is cut from it, and so isn't independent of that hybrid's."], "members": [{"member": "AcOH", "note": "In its adsorbed state a bond of the surface's own has already changed.", "r²SCAN+rVV10": -1.02, "HSE06-D3(BJ)": -1.0, "rev-vdW-DF2": -0.92, "RPBE": -0.41, "ωB97M-V on a cluster": -0.97}, {"member": "HCOOH", "r²SCAN+rVV10": -0.9, "CCSD(T) on a cluster": -0.82, "HSE06-D3(BJ)": -0.85, "rev-vdW-DF2": -0.81, "RPBE": -0.31, "ωB97M-V on a cluster": -0.82}, {"member": "H₂", "note": "Its own record lists a doubt.", "r²SCAN+rVV10": -0.06, "CCSD(T) on a cluster": -0.06, "HSE06-D3(BJ)": -0.07, "rev-vdW-DF2": -0.08, "RPBE": 0.03, "ωB97M-V on a cluster": -0.06}, {"member": "H₂O₂", "note": "Its own record lists a doubt.", "r²SCAN+rVV10": -0.9, "CCSD(T) on a cluster": -0.78, "HSE06-D3(BJ)": -0.79, "rev-vdW-DF2": -0.82, "RPBE": -0.33, "ωB97M-V on a cluster": -0.77}, {"member": "MeNH₂", "note": "Its own record lists a doubt. In its adsorbed state a bond of the surface's own has already changed.", "r²SCAN+rVV10": -1.16, "HSE06-D3(BJ)": -1.19, "rev-vdW-DF2": -1.14, "RPBE": -0.85, "ωB97M-V on a cluster": -1.14}, {"member": "MeOH", "r²SCAN+rVV10": -1.05, "CCSD(T) on a cluster": -0.94, "HSE06-D3(BJ)": -0.98, "rev-vdW-DF2": -0.98, "RPBE": -0.42, "ωB97M-V on a cluster": -0.93}, {"member": "Me₂NNH₂", "note": "Its own record lists a doubt. In its adsorbed state a bond of the surface's own has already changed.", "r²SCAN+rVV10": -1.2, "HSE06-D3(BJ)": -1.21, "rev-vdW-DF2": -1.14, "RPBE": -0.53, "ωB97M-V on a cluster": -1.14}, {"member": "glycol", "note": "In its adsorbed state a bond of the surface's own has already changed.", "r²SCAN+rVV10": -1.3, "HSE06-D3(BJ)": -1.24, "rev-vdW-DF2": -1.24, "RPBE": -0.66, "ωB97M-V on a cluster": -1.2}, {"member": "iPrOH", "r²SCAN+rVV10": -1.14, "HSE06-D3(BJ)": -1.1, "rev-vdW-DF2": -1.08, "RPBE": -0.33, "ωB97M-V on a cluster": -1.06}, {"member": "tBuOH", "r²SCAN+rVV10": -1.18, "CCSD(T) on a cluster": -1.1, "HSE06-D3(BJ)": -1.15, "rev-vdW-DF2": -1.12, "RPBE": -0.29, "ωB97M-V on a cluster": -1.11}], "agreement": {"margin": 0.03, "all methods but RPBE and ωB97M-V on a cluster and CCSD(T) on a cluster": {"on_each_member's_sign": {"agree": 10, "disagree": 0}, "on_each_pair's_order": {"agree": 38, "disagree": 0, "too_close_to_tell": 7}}, "all methods": {"on_each_member's_sign": {"agree": 9, "disagree": 0, "too_close_to_tell": 1}, "on_each_pair's_order": {"agree": 28, "disagree": 9, "too_close_to_tell": 8}}, "HSE06-D3(BJ) against r²SCAN+rVV10": {"on_each_member's_sign": {"agree": 10, "disagree": 0}, "on_each_pair's_order": {"agree": 38, "disagree": 0, "too_close_to_tell": 7}, "mean_difference": 0.033, "mean_absolute_difference_as_percent_of_the_mean_size": 4.3, "mean_absolute_difference_in_changes_between_members_as_percent_of_their_mean_size": 15.0}, "rev-vdW-DF2 against r²SCAN+rVV10": {"on_each_member's_sign": {"agree": 10, "disagree": 0}, "on_each_pair's_order": {"agree": 39, "disagree": 0, "too_close_to_tell": 6}, "mean_difference": 0.058, "mean_absolute_difference_as_percent_of_the_mean_size": 6.3, "mean_absolute_difference_in_changes_between_members_as_percent_of_their_mean_size": 11.2}, "RPBE against r²SCAN+rVV10": {"on_each_member's_sign": {"agree": 9, "disagree": 0, "too_close_to_tell": 1}, "on_each_pair's_order": {"agree": 29, "disagree": 8, "too_close_to_tell": 8}, "mean_difference": 0.581, "mean_absolute_difference_as_percent_of_the_mean_size": 58.6, "mean_absolute_difference_in_changes_between_members_as_percent_of_their_mean_size": 75.0}, "ωB97M-V on a cluster against r²SCAN+rVV10": {"on_each_member's_sign": {"agree": 10, "disagree": 0}, "on_each_pair's_order": {"agree": 39, "disagree": 0, "too_close_to_tell": 6}, "mean_difference": 0.071, "mean_absolute_difference_as_percent_of_the_mean_size": 7.2, "mean_absolute_difference_in_changes_between_members_as_percent_of_their_mean_size": 14.4}, "CCSD(T) on a cluster against r²SCAN+rVV10": {"on_each_member's_sign": {"agree": 5, "disagree": 0}, "on_each_pair's_order": {"agree": 9, "disagree": 0, "too_close_to_tell": 1}, "mean_difference": 0.078, "mean_absolute_difference_as_percent_of_the_mean_size": 9.5, "mean_absolute_difference_in_changes_between_members_as_percent_of_their_mean_size": 11.3}}}, {"quantity": "the reaction energy, in eV", "methods_and_checks": ["Plane-wave PAW DFT on slabs in VASP 6.6.1, with no zero-point terms. A learned potential proposed the structures, r²SCAN+rVV10 converged them, and any other method is a single point on those. This sort of step missed our check against measurements. Against 4 measured apparent activation energies, of silanes with silica's OH and of water with Al–CH₃, with zero-point terms added, r²SCAN+rVV10 was off by 0.27 eV on average (31% of their mean size), and too low in 2. On the same structures the error was 0.26 eV (30%) in HSE06-D3(BJ), 0.28 eV (33%) in rev-vdW-DF2, 0.48 eV (56%) in RPBE. Of 5 differences over 0.3 eV between those cases, r²SCAN+rVV10 had the right sign in 3, and was off by 0.45 eV (55%) on average. One reference was measured in supercritical CO₂, and one is our slope through two measured rates. No barrier of a metal precursor, or on a nitride, was checked. As a rough test of energies, one molecule's ligand exchanges in r²SCAN+rVV10 released this share of a whole cycle's measured heat, which includes the film's condensation: 72% for Al₂O₃. These checks, and any counts of repeated searches, are from calculations in our DFT code, another code. On our DFT code's structures for 81 cases, VASP's barriers and energies differed from that code's by a mean 0.016 eV in r²SCAN+rVV10 (1.4% of their mean size), by 0.009 eV or less in HSE06-D3(BJ) and RPBE (under 1%), and by 0.031 eV in rev-vdW-DF2 (3%). In the 38 quickest of 64 cases that were repeated whole, r²SCAN+rVV10's values differed by a median 0.013 eV (1%). But three of those searches ended with another path or site, and had values up to fourfold, or 1.5 eV, apart. RPBE has no dispersion term, so can put a state that dispersion binds, as it does a large adsorbed molecule, far too high. The methods' agreement is therefore also counted without it. A value “on a cluster” is a hybrid's on the slab, corrected to the named method on a cluster that is cut from it, and so isn't independent of that hybrid's."], "members": [{"member": "AcOH", "note": "In RPBE another of its products lies lower.", "r²SCAN+rVV10": -2.11, "HSE06-D3(BJ)": -2.0, "rev-vdW-DF2": -2.01, "RPBE": -1.64}, {"member": "HCOOH", "r²SCAN+rVV10": -2.08, "HSE06-D3(BJ)": -1.97, "rev-vdW-DF2": -2.0, "RPBE": -1.88}, {"member": "H₂", "note": "Its own record lists a doubt.", "r²SCAN+rVV10": -0.31, "HSE06-D3(BJ)": -0.36, "rev-vdW-DF2": -0.34, "RPBE": -0.57}, {"member": "H₂O₂", "note": "Its own record lists a doubt.", "r²SCAN+rVV10": -1.86, "HSE06-D3(BJ)": -1.68, "rev-vdW-DF2": -1.77, "RPBE": -1.61}, {"member": "MeNH₂", "note": "Its own record lists a doubt.", "r²SCAN+rVV10": -1.27, "HSE06-D3(BJ)": -1.18, "rev-vdW-DF2": -1.27, "RPBE": -1.01}, {"member": "MeOH", "r²SCAN+rVV10": -1.94, "HSE06-D3(BJ)": -1.81, "rev-vdW-DF2": -1.9, "RPBE": -1.71}, {"member": "Me₂NNH₂", "note": "Its own record lists a doubt.", "r²SCAN+rVV10": -1.52, "HSE06-D3(BJ)": -1.35, "rev-vdW-DF2": -1.47, "RPBE": -0.54}, {"member": "glycol", "r²SCAN+rVV10": -2.42, "HSE06-D3(BJ)": -2.26, "rev-vdW-DF2": -2.32, "RPBE": -1.85}, {"member": "iPrOH", "r²SCAN+rVV10": -2.05, "HSE06-D3(BJ)": -1.94, "rev-vdW-DF2": -2.0, "RPBE": -1.61}, {"member": "tBuOH", "r²SCAN+rVV10": -2.03, "HSE06-D3(BJ)": -1.92, "rev-vdW-DF2": -1.98, "RPBE": -1.47}], "agreement": {"margin": 0.03, "all methods but RPBE": {"on_each_member's_sign": {"agree": 10, "disagree": 0}, "on_each_pair's_order": {"agree": 39, "disagree": 0, "too_close_to_tell": 6}}, "all methods": {"on_each_member's_sign": {"agree": 10, "disagree": 0}, "on_each_pair's_order": {"agree": 30, "disagree": 5, "too_close_to_tell": 10}}, "HSE06-D3(BJ) against r²SCAN+rVV10": {"on_each_member's_sign": {"agree": 10, "disagree": 0}, "on_each_pair's_order": {"agree": 42, "disagree": 0, "too_close_to_tell": 3}, "mean_difference": 0.112, "mean_absolute_difference_as_percent_of_the_mean_size": 6.9, "mean_absolute_difference_in_changes_between_members_as_percent_of_their_mean_size": 10.4}, "rev-vdW-DF2 against r²SCAN+rVV10": {"on_each_member's_sign": {"agree": 10, "disagree": 0}, "on_each_pair's_order": {"agree": 39, "disagree": 0, "too_close_to_tell": 6}, "mean_difference": 0.053, "mean_absolute_difference_as_percent_of_the_mean_size": 3.4, "mean_absolute_difference_in_changes_between_members_as_percent_of_their_mean_size": 7.8}, "RPBE against r²SCAN+rVV10": {"on_each_member's_sign": {"agree": 10, "disagree": 0}, "on_each_pair's_order": {"agree": 32, "disagree": 5, "too_close_to_tell": 8}, "mean_difference": 0.37, "mean_absolute_difference_as_percent_of_the_mean_size": 24.0, "mean_absolute_difference_in_changes_between_members_as_percent_of_their_mean_size": 57.3}}}]}